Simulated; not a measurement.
{"formula": "CaHfF6", "space_group": "Fm-3m", "property": "electronic permittivity and Born charges", "method": {"name": "HSE06 perturbation theory, with the ions held, on the structure from r²SCAN", "program": "dft", "known_error": "In our tests of HSE06 on 19 crystals without moments, the electronic permittivity was typically 2% from the measured one, and at worst 35% too low."}, "notes": ["The indices and the reflectance, at normal incidence, hold well below the gap and above the vibrations, and the polarisability is by Clausius and Mossotti's relation.", "Tensors have x along a and y in the plane of a and b, and a Born tensor is that of the atom at its site's listed position, with a row for each direction of the field.", "The structure's stability wasn't tested in HSE06.", "The values leave out spin–orbit coupling.", "The remaining notes are on the crystal's structure and ground state.", "The gap of a halide in r²SCAN is typically 25 to 35% too narrow, by our tests."], "structure": {"cell": {"a": 8.506}, "sites": [["Ca", "4a", 0, 0, 0], ["Hf", "4b", 0.5, 0.5, 0.5], ["F", "24e", 0.2646, 0, 0]], "relaxed_in": "r²SCAN", "starting_structure": "a calculated one, made by putting other elements into a structure from the Materials Project or the Crystallography Open Database and relaxing it with the learned potential PET-OMat"}, "values": {"electronic_permittivity": 1.82, "refractive_index": 1.35, "principal_refractive_indices": [1.349, 1.349, 1.349], "birefringence": 0.0, "reflectance_below_the_gap": 0.022, "electronic_polarisability_Å3_per_formula_unit": 7.89, "electronic_permittivity_tensor": [[1.82, 0, 0], [0, 1.82, 0], [0, 0, 1.82]], "born_charges_e": [{"site": "Ca", "mean": 2.52}, {"site": "Hf", "mean": 4.41}, {"site": "F", "mean": -1.16, "tensor": [[-2.19, 0, 0], [0, -0.64, 0], [0, 0, -0.64]]}]}, "ground_state": {"method": "r²SCAN", "program": "dft", "energy_above_hull_meV_per_atom": 26, "magnetic_order": "none"}, "notes_on_the_results": {"notes": ["The remaining notes are on the crystal's structure and ground state.", "Another structure of this formula, one from our own calculations in space group P4_2/m, lies 20 meV per atom below the crystal."]}, "run_times": {"this_property": ["HSE06 single point (8 atoms, 16 k-points): 6 s on 16 vCPUs (AMD EPYC).", "HSE06 DFPT permittivity and Born charges with their ground state (8 atoms, 16 k-points, further k-points of its own for the field's response): 15 s on 16 vCPUs (AMD EPYC).", "Together these used 5.6 vCPU-minutes."]}}